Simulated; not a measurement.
{"formula": "AgGaTeS", "space_group": "I2_12_12_1", "property": "shifts of the vibrations at Γ with pressure", "method": {"name": "harmonic modes at Γ, from force constants by displacements in r²SCAN+rVV10, in cells with 2% less and more volume, with the shape and atoms relaxed", "program": "The DFT code, with our own scripts for the modes and their slopes", "known_error": "In our tests on 14 insulators without moments, half of 62 measured slopes, all under 10 cm⁻¹ per GPa, were met within 0.4, and nine in ten within 1.1."}, "notes": ["A Grüneisen parameter is −d ln ν/d ln V, and a slope is that times the frequency over the bulk modulus, both at zero pressure and 0 K.", "A line whose frequency is imaginary or zero is given no shift.", "Under 50 cm⁻¹ neither a Grüneisen parameter nor a slope counts as a value, since a small error in the forces can change them much.", "In our tests, two codes' Grüneisen parameters differed by up to 0.15 for lines above 170 cm⁻¹, and mostly by up to 0.4 for those from 90 to 150, and none under 90 was compared. For a line near 90 cm⁻¹ that pressure softens fast, they were −5.9 and −4.4.", "Polar modes are taken at their transverse frequencies.", "A negative frequency is an imaginary one.", "The values leave out spin–orbit coupling.", "The remaining notes are on the crystal's structure and ground state.", "r²SCAN+rVV10 puts Cu's and Ag's filled d levels too high, so such a compound's gap is typically 0.6 to 1.1 eV too narrow, and can close."], "caution": "Some of these results are doubtful; see the notes after them.", "values": {"highest_mode_slope_cm-1_per_GPa": 8.6, "highest_mode_gruneisen_parameter": 1.39, "least_gruneisen_parameter_of_modes_from_50_cm-1": -0.4, "modes": [{"frequency_cm-1": -17, "symmetry": "B2", "allowed_in": "Raman and infrared", "gruneisen_parameter": null, "slope_cm-1_per_GPa": null, "kinetic_energy_and_motion": "Ag 72%, Te 16%"}, {"frequency_cm-1": 36, "symmetry": "B3", "allowed_in": "Raman and infrared", "gruneisen_parameter": null, "slope_cm-1_per_GPa": null, "kinetic_energy_and_motion": "Ag 71%"}, {"frequency_cm-1": 54, "symmetry": "B1", "allowed_in": "Raman and infrared", "gruneisen_parameter": -0.4, "slope_cm-1_per_GPa": -0.4, "kinetic_energy_and_motion": "Ag 44%, Ga 28%, Te 24%"}, {"frequency_cm-1": 55, "symmetry": "A", "allowed_in": "Raman", "gruneisen_parameter": 0.6, "slope_cm-1_per_GPa": 0.7, "kinetic_energy_and_motion": "Ag 80%"}, {"frequency_cm-1": 75, "symmetry": "B2", "allowed_in": "Raman and infrared", "gruneisen_parameter": 0.8, "slope_cm-1_per_GPa": 1.1, "kinetic_energy_and_motion": "Te 43%, Ag 32%, Ga 25%"}, {"frequency_cm-1": 81, "symmetry": "B3", "allowed_in": "Raman and infrared", "gruneisen_parameter": -0.1, "slope_cm-1_per_GPa": -0.1, "kinetic_energy_and_motion": "Ag 50%, Ga 38%"}, {"frequency_cm-1": 113, "symmetry": "B3", "allowed_in": "Raman and infrared", "gruneisen_parameter": -0.1, "slope_cm-1_per_GPa": -0.2, "kinetic_energy_and_motion": "Ga 38%, Ag 31%, Te 24%"}, {"frequency_cm-1": 132, "symmetry": "A", "allowed_in": "Raman", "gruneisen_parameter": 0.7, "slope_cm-1_per_GPa": 1.8, "kinetic_energy_and_motion": "Te 70%, Ag 19%"}, {"frequency_cm-1": 132, "symmetry": "B2", "allowed_in": "Raman and infrared", "gruneisen_parameter": 0.8, "slope_cm-1_per_GPa": 2.0, "kinetic_energy_and_motion": "Te 61%, Ag 32%"}, {"frequency_cm-1": 134, "symmetry": "B1", "allowed_in": "Raman and infrared", "gruneisen_parameter": 1.1, "slope_cm-1_per_GPa": 2.7, "kinetic_energy_and_motion": "Te 74%, Ag 23%"}, {"frequency_cm-1": 148, "symmetry": "B2", "allowed_in": "Raman and infrared", "gruneisen_parameter": 2.3, "slope_cm-1_per_GPa": 6.5, "kinetic_energy_and_motion": "Ga 49%, Ag 31%, S 15%"}, {"frequency_cm-1": 187, "symmetry": "B1", "allowed_in": "Raman and infrared", "gruneisen_parameter": 1.03, "slope_cm-1_per_GPa": 3.6, "kinetic_energy_and_motion": "Te 55%, Ga 37%"}, {"frequency_cm-1": 198, "symmetry": "A", "allowed_in": "Raman", "gruneisen_parameter": 0.94, "slope_cm-1_per_GPa": 3.5, "kinetic_energy_and_motion": "Ga 71%, Te 15%"}, {"frequency_cm-1": 199, "symmetry": "B3", "allowed_in": "Raman and infrared", "gruneisen_parameter": 2.01, "slope_cm-1_per_GPa": 7.5, "kinetic_energy_and_motion": "S 82%, Ag 16%"}, {"frequency_cm-1": 207, "symmetry": "B1", "allowed_in": "Raman and infrared", "gruneisen_parameter": 1.21, "slope_cm-1_per_GPa": 4.7, "kinetic_energy_and_motion": "S 91%"}, {"frequency_cm-1": 219, "symmetry": "B2", "allowed_in": "Raman and infrared", "gruneisen_parameter": 1.58, "slope_cm-1_per_GPa": 6.5, "kinetic_energy_and_motion": "Ga 64%, Te 36%"}, {"frequency_cm-1": 225, "symmetry": "B3", "allowed_in": "Raman and infrared", "gruneisen_parameter": 1.28, "slope_cm-1_per_GPa": 5.4, "kinetic_energy_and_motion": "Ga 77%, Te 22%"}, {"frequency_cm-1": 296, "symmetry": "A", "allowed_in": "Raman", "gruneisen_parameter": 1.7, "slope_cm-1_per_GPa": 9.4, "kinetic_energy_and_motion": "S 87%; stretches Ga–S"}, {"frequency_cm-1": 304, "symmetry": "B2", "allowed_in": "Raman and infrared", "gruneisen_parameter": 1.54, "slope_cm-1_per_GPa": 8.8, "kinetic_energy_and_motion": "S 67%, Ga 31%; stretches Ga–S"}, {"frequency_cm-1": 325, "symmetry": "B3", "allowed_in": "Raman and infrared", "gruneisen_parameter": 1.4, "slope_cm-1_per_GPa": 8.6, "kinetic_energy_and_motion": "S 79%, Ga 21%; stretches Ga–S"}, {"frequency_cm-1": 330, "symmetry": "B1", "allowed_in": "Raman and infrared", "gruneisen_parameter": 1.39, "slope_cm-1_per_GPa": 8.6, "kinetic_energy_and_motion": "S 88%; stretches Ga–S"}], "bulk_modulus_GPa": 53, "percent_change_of_axes_for_1_percent_of_volume": {"a": 0.51, "b": 0.11, "c": 0.37}}, "structure": {"cell": {"a": 5.803, "b": 6.272, "c": 11.094}, "sites": [["Ag", "4c", 0, 0.25, 0.0898], ["Ga", "4c", 0, 0.25, 0.6168], ["Te", "4a", 0.2521, 0, 0.25], ["S", "4b", 0.25, 0.5513, 0]], "relaxed_in": "r²SCAN+rVV10", "starting_structure": "a calculated one from the Open Quantum Materials Database"}, "ground_state": {"method": "r²SCAN+rVV10", "program": "dft", "energy_above_hull_meV_per_atom": 34, "magnetic_order": "none"}, "notes_on_the_results": {"notes": ["The lowest frequency is too near zero to tell whether the crystal would distort, since for such a vibration a real one under 28 cm⁻¹ can't be told from an imaginary one.", "Its harmonic spectrum, by frozen waves, has a mode of 17i cm⁻¹ at Γ, so the crystal may distort at 0 K, and all of this is for the undistorted structure."]}, "run_times": {"this_property": ["r²SCAN+rVV10 relaxation in a fixed cell, 8 runs (8 atoms, 200 k-points): from 8 s (1 step) to 29 s (5 steps) on 16 vCPUs, summing to 2.0 min.", "r²SCAN+rVV10 finite-difference Γ-point phonons with their ground state, 4 runs (8 atoms): from 1.9 min (128 k-points) to 4.8 min (432 k-points) on 16 vCPUs (Intel Xeon), summing to 15 min.", "Together these used 4.4 vCPU-hours."]}}